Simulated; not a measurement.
{"reaction": "[In(H₂O)₆]³⁺ + C₂H₈N₂ ⇌ [In(C₂H₈N₂)(H₂O)₄]³⁺ + 2 H₂O", "what": "Binding of C₂H₈N₂, to give In(III) with 1 × ethylenediamine, at a net charge of +3", "ligand": {"name": "ethylenediamine", "as_a_neutral_molecule": "C₂H₈N₂", "SMILES_without_its_movable_protons,_and_with_its_donors_numbered": "[NH2:1]CC[NH2:2]"}, "about": "An equilibrium in water at 25 °C and infinite dilution, of the sort that decides what wet etches, cleans and polishes dissolve and keep in solution. A complex here has one central atom, and is given in its lowest form found, with whatever number of bound waters that has. Ions and ligands are crossed to fill series, so many of these species would really precipitate, polymerise or react further, or form too slowly to be seen, and none of that is considered.", "series": ["Binding of C₂H₈N₂, to give M(III) with 1 × ethylenediamine, at a net charge of +3", "Binding of L, with a charge of 0, to give In(III) with 1 × L, at a net charge of +3", "Binding of C₂H₈N₂, to give In(III) with n × ethylenediamine, at a net charge of +3"], "method": {"solvent": "There are two models of the water, both inside a continuum. The fuller one gives each solute 12 explicit outer waters, beyond any that are bound to its centre. The other has no outer waters. The continuum has no hydrogen bonds, and hydrates small or highly charged ions too weakly, so without outer waters a reaction that neutralises charge is often too favourable by many powers of ten.", "structures": "The learned potential OrbMol-v2, with a cheap continuum and corrections from DFT, searched the number of bound waters, the donors, the protons' places, the shape and the conformation. The lowest forms were then relaxed in B3LYP-D4 by PySCF, in C-PCM water with SMD's radii, with def2-SVP on H to F, def2-TZVP on heavier atoms (less the main groups' f functions), and diffuse functions on N, chalcogens and halogens. They were ranked by their free energy in ωB97M-V, the main method, less 8 kJ/mol for each bound water, which is our estimate of its gain from outer waters. The lowest was given outer waters, as were any close second and any likely form with one or two more bound waters, which may last only among outer ones. The lowest of those was then taken, by that method and the potential's vibrations, or by DFT's own where those were in doubt. It's used in every method. The model with no outer waters uses the form from which that cluster was begun, which needn't be its own lowest. Except under its clusters, a species is described below as it is with no outer waters.", "outer_waters": "The learned potential searched about 250 arrangements of the outer waters on that form, and B3LYP-D4 relaxed the whole of the likeliest cluster in which the solute keeps its protons and ligands. Its vibrations are from one-sided differences of DFT's forces, less the potential's estimate of their anharmonic error. A solute X has the chemical potential of X(H₂O)₁₂, less that of (H₂O)₁₂ at a twelfth of the liquid's concentration. One minimum so stands for the liquid's many arrangements. Bound waters may come off as it relaxes, which leaves more than 12 outer ones, and those further ones are subtracted at water's own chemical potential. The solute's conformation isn't searched again among the waters, so it may keep an inner hydrogen bond that they would really open. A free ligand, or an ion with only water's ligands, usually has the mean of two or three independent searches. Any CCSD(T) value with outer waters is ωB97M-V's, plus what CCSD(T) changes in the reaction without them, in which each proton is for this counted as H₃O⁺ less H₂O. There is none if a species has another form among the waters.", "free_energies": "All methods share the terms for nuclear motion: a rigid rotor with B3LYP-D4's unscaled harmonic vibrations, from differences of its forces, with Grimme's free-rotor entropy for modes under about 100 cm⁻¹. Small imaginary wavenumbers, which waters' nearly free turns often give, count as real. The terms include the spin's multiplicity and the symmetry number, which for a complex and its clusters is that of its donors on the nearest ideal polyhedron, halved if it's chiral and its ligand isn't. A linear complex has the whole molecule's, if that is larger. Other forms, conformers and orbital degeneracy aren't counted. Solutes are at 1 mol/L, and water is the pure liquid.", "energies": "Final energies are single points by PySCF, in the def2-TZVPD basis with density fitting, in SMD's continuum of water at 25 °C, with SMD18's radii for Br and I and at least 2 Å for each metal. Elements past Kr have def2's scalar-relativistic core potentials, and there is no other relativity, no spin–orbit coupling and no counterpoise correction. The second continuum is C-PCM, with 1.2 times the van der Waals radii (1.32 Å for H, and at least 2.4 Å for metals) and no surface tensions. The values in a vacuum are on the same structures. There most ions with two or more negative charges don't bind their last electrons, which only the basis holds in. CCSD(T) is a composite estimate of its basis limit in a vacuum, with ωB97M-V's solvation energy added: Hartree–Fock in quadruple zeta, MP2's correlation extrapolated from triple and quadruple zeta (both by PySCF), and Psi4's DLPNO-CCSD(T) less its local MP2 in triple zeta, with its normal cut-offs, but for a tight one on pairs and looser ones on triples. The bases are jun-cc-pV(n+d)Z for H, B to F and Al to Cl, cc-pwCVnZ for the d block, and aug-cc-pwCVnZ less its highest diffuse shell for the heavier p block, with core potentials from Cu on. The d block's outer cores and the heavier p block's d shells are correlated, and other cores are frozen. On 14 small reactions of ours, the local approximation was 0.014 eV (0.6% of their mean size) from canonical CCSD(T) on average, and at most 0.04 eV (3%), and bound every complex a little too weakly.", "water": "With outer waters, a water molecule's chemical potential is the step from (H₂O)₁₂ to (H₂O)₁₃, by the means of about 16 searches of each. Without them, it's that of one molecule in the continuum, at 55.34 mol/L.", "properties": "Charges, spins and Wiberg's bond orders are of ωB97M-V's orbitals in SMD, in intrinsic atomic orbitals that are built on the free atoms' Hartree–Fock orbitals. The frontier levels are that calculation's too, where the lowest empty one is often a diffuse state, and the dipole is about the centre of mass.", "tests": "Of 464 species that were searched again with twice the starts, 13 came out over 14 kJ/mol lower with outer waters, which is 2.5 powers of ten in a constant, and 13 as much higher. The largest fall was 25 kJ/mol. Of 925 searches of outer waters on ions that had several, 1 ended over 25 kJ/mol above their middle one, or the lower of two. Such a stray is left out, but wouldn't be noticed in a complex with a ligand, which nearly always has only one. In 189 reactions with no outer waters, ωB97M-V/def2-QZVPPD was 2.9 kJ/mol from the main method on average (4.2% of their free energies' mean size). In 189 reactions with no outer waters, ωB97M-V by Psi4 was 0.9 kJ/mol from the main method on average (1.3% of their free energies' mean size).", "runs": "The runs below include those on rival forms, whose warnings needn't apply to the forms that are used."}, "doubts": ["Some of these results are doubtful; see the notes after them."], "results": [{"model": "with 12 outer waters", "equation": "[In(H₂O)₆]³⁺ + C₂H₈N₂ ⇌ [In(C₂H₈N₂)(H₂O)₄]³⁺ + 2 H₂O", "known_error": "Against 553 binding constants that were measured, or follow from measured constants, ωB97M-V's values with 12 outer waters were 2.5 powers of ten off on average (50% of their mean size), with a mean error of +1.8. The other methods' average misses were: PBE0-D3(BJ) 3.3, r²SCAN-D4 2.9, CCSD(T) 2.5 (on 131). Between like-charged cases that differ only in the ion or the ligand, the 2741 changes were off by 67% of their measured mean size, and 92% of the 1754 of a power of ten or more had the right sign. Within one oxidation state, the 2708 changes were off by 67% of their measured mean size, and 92% of the 1736 of a power of ten or more had the right sign. The check of ωB97M-V, whose marks were 2 powers of ten, 50% and 85%, was missed. For the 172 with a ligand that we class, like this one, as binding by two donors, the mean error was +2.3, with a standard deviation of 1.8. For the 17 with this ion, the mean error was +0.4, with a standard deviation of 2.4. For the 21 with this ligand, the mean error was +2.8, with a standard deviation of 1.6. Too few have this case's charges to give an error for those.", "scatter": "Independent searches of one solute's outer waters scatter by about 6 kJ/mol, which here is a standard deviation of about 1.4 in the value.", "log₁₀ K of binding": {"ωB97M-V": 12.8, "PBE0-D3(BJ)": 13.5, "r²SCAN-D4": 11.6, "CCSD(T)": 13.8}, "agreement": "The 4 methods agree in sign, and span 2.2, or 17% of ωB97M-V's value. They share the structures and the model of the water, whose errors aren't in that spread."}, {"model": "with no outer waters", "equation": "[In(H₂O)₆]³⁺ + C₂H₈N₂ ⇌ [In(C₂H₈N₂)(H₂O)₄]³⁺ + 2 H₂O", "known_error": "Against 553 binding constants that were measured, or follow from measured constants, ωB97M-V's values with no outer waters were 9.3 powers of ten off on average (185% of their mean size), with a mean error of +9.3. The other methods' average misses were: PBE0-D3(BJ) 10.0, r²SCAN-D4 10.1, LC-ωPBE-D3(BJ) 10.4, CCSD(T) 9.1 (on 188). Between like-charged cases that differ only in the ion or the ligand, the 2741 changes were off by 121% of their measured mean size, and 93% of the 1754 of a power of ten or more had the right sign. Within one oxidation state, the 2708 changes were off by 120% of their measured mean size, and 93% of the 1736 of a power of ten or more had the right sign. The check of ωB97M-V, whose marks were 2 powers of ten, 50% and 85%, was missed. For the 172 with a ligand that we class, like this one, as binding by two donors, the mean error was +9.8, with a standard deviation of 4.6. For the 17 with this ion, the mean error was +11.2, with a standard deviation of 5.1. For the 21 with this ligand, the mean error was +5.5, with a standard deviation of 1.2. Too few have this case's charges to give an error for those.", "log₁₀ K of binding": {"ωB97M-V": 16.7, "PBE0-D3(BJ)": 18.3, "r²SCAN-D4": 16.8, "LC-ωPBE-D3(BJ)": 18.9, "CCSD(T)": 17.7}, "agreement": "The 5 methods agree in sign, and span 2.2, or 13% of ωB97M-V's value. They share the structures and the model of the water, whose errors aren't in that spread.", "in_another_continuum": {"ωB97M-V in C-PCM": 22.7}}], "free_energy's_parts_kJ_per_mol": {"ωB97M-V energy in a vacuum": -203.1, "ωB97M-V SMD solvation": 112.8, "B3LYP-D4 nuclear motion, with spin and symmetry": -5.2, "total with no outer waters": -95.5, "ωB97M-V change to the model with outer waters": 22.4, "total with 12 outer waters": -73.0}, "species": [{"species": "[In(H₂O)₆]³⁺", "spin": "singlet", "coordination_number": 6, "shape": "octahedral", "bonds_to_the_centre": [{"donor": "H₂O", "B3LYP-D4_lengths_Å": [2.191, 2.192, 2.193, 2.193, 2.197, 2.199], "ωB97M-V_bond_orders": [0.33, 0.33, 0.33, 0.33, 0.33, 0.33]}], "ωB97M-V_charges_e": {"In": 1.79, "H₂O, on average": 0.2}, "most_positive_proton": {"on": "O", "ωB97M-V_charge_e": 0.451, "B3LYP-D4_bond_length_Å": 0.974}, "ωB97M-V_levels_eV": {"highest filled": -13.05, "lowest empty": -0.287}, "ωB97M-V_dipole_D": 6.04, "ωB97M-V_SMD_solvation_energy_kJ_per_mol": -1974.4, "CCSD_T1_diagnostic": 0.0109, "B3LYP-D4_zero_point_energy_kJ_per_mol": 389.9, "symmetry_number": 24, "searched": {"relaxations by the learned potential": 264, "constitutions ranked by DFT": 9, "forms that DFT began to relax": 6}, "other_forms": [{"form": "[In(H₂O)₇]³⁺", "spin": "singlet", "shape": "capped trigonal prismatic", "donors": {"H₂O": 7}, "free_energy_above_it_with_no_outer_waters_kJ_per_mol": {"ωB97M-V": 15.3, "PBE0-D3(BJ)": 21.7, "r²SCAN-D4": 11.4, "LC-ωPBE-D3(BJ)": 23.9}}, {"form": "[In(H₂O)₈]³⁺", "spin": "singlet", "shape": "square antiprismatic", "donors": {"H₂O": 8}, "free_energy_above_it_with_no_outer_waters_kJ_per_mol": {"ωB97M-V": 23.5, "PBE0-D3(BJ)": 35.5, "r²SCAN-D4": 18.6, "LC-ωPBE-D3(BJ)": 40.1}}], "forms_compared_with_outer_waters": {"about": "Each is from its own search, and as DFT left it. Their free energies are by ωB97M-V and the learned potential's vibrations, and are unsure by about 10 kJ/mol. ", "forms": [{"form": "[In(H₂O)₆]³⁺", "spin": "singlet", "shape": "octahedral", "donors": {"H₂O": 6}, "free_energy_kJ_per_mol": 0}, {"form": "[In(H₂O)₈]³⁺", "spin": "singlet", "shape": "dodecahedral", "donors": {"H₂O": 8}}]}, "its_clusters_with_outer_waters": [{"hydrogen_bonds_given_to_the_outer_waters": 12, "hydrogen_bonds_taken_from_them": 3, "ωB97M-V_charge_on_them_e": 0.91, "B3LYP-D4_bonds_to_the_centre_Å": {"H₂O": [2.196, 2.199, 2.2, 2.203, 2.204, 2.215]}, "ωB97M-V_chemical_potential_less_that_with_no_outer_waters_kJ_per_mol": -68.6}, {"hydrogen_bonds_given_to_the_outer_waters": 12, "hydrogen_bonds_taken_from_them": 2, "ωB97M-V_charge_on_them_e": 0.98, "B3LYP-D4_bonds_to_the_centre_Å": {"H₂O": [2.168, 2.185, 2.198, 2.198, 2.219, 2.233]}, "ωB97M-V_chemical_potential_less_that_with_no_outer_waters_kJ_per_mol": -74.7}]}, {"species": "C₂H₈N₂", "spin": "singlet", "most_positive_proton": {"on": "N", "ωB97M-V_charge_e": 0.289, "B3LYP-D4_bond_length_Å": 1.022}, "ωB97M-V_most_negative_donor's_charge_e": -0.72, "ωB97M-V_levels_eV": {"highest filled": -8.885, "lowest empty": 1.43}, "ωB97M-V_dipole_D": 0.48, "ωB97M-V_SMD_solvation_energy_kJ_per_mol": -39.3, "CCSD_T1_diagnostic": 0.0093, "B3LYP-D4_zero_point_energy_kJ_per_mol": 288.7, "symmetry_number": 2, "searched": {"relaxations by the learned potential": 132, "constitutions ranked by DFT": 1, "forms that DFT began to relax": 5}, "its_clusters_with_outer_waters": [{"hydrogen_bonds_given_to_the_outer_waters": 0, "hydrogen_bonds_taken_from_them": 2, "ωB97M-V_charge_on_them_e": -0.24, "ωB97M-V_chemical_potential_less_that_with_no_outer_waters_kJ_per_mol": 13.5}, {"hydrogen_bonds_given_to_the_outer_waters": 1, "hydrogen_bonds_taken_from_them": 2, "ωB97M-V_charge_on_them_e": -0.2, "ωB97M-V_chemical_potential_less_that_with_no_outer_waters_kJ_per_mol": 15.6}, {"hydrogen_bonds_given_to_the_outer_waters": 1, "hydrogen_bonds_taken_from_them": 2, "ωB97M-V_charge_on_them_e": -0.24, "ωB97M-V_chemical_potential_less_that_with_no_outer_waters_kJ_per_mol": 13.2}]}, {"species": "[In(C₂H₈N₂)(H₂O)₄]³⁺", "spin": "singlet", "coordination_number": 6, "shape": "octahedral", "opposite_each_other": ["H₂O and H₂O", "H₂O and amine N of C₂H₈N₂", "H₂O and amine N of C₂H₈N₂"], "bonds_to_the_centre": [{"donor": "amine N of C₂H₈N₂", "B3LYP-D4_lengths_Å": [2.238, 2.24], "ωB97M-V_bond_orders": [0.39, 0.4]}, {"donor": "H₂O", "B3LYP-D4_lengths_Å": [2.218, 2.222, 2.238, 2.243], "ωB97M-V_bond_orders": [0.32, 0.32, 0.3, 0.3]}], "ωB97M-V_charges_e": {"In": 1.67, "C₂H₈N₂": 0.57, "H₂O, on average": 0.19}, "most_positive_proton": {"on": "O", "ωB97M-V_charge_e": 0.447, "B3LYP-D4_bond_length_Å": 0.974}, "ωB97M-V_levels_eV": {"highest filled": -11.427, "lowest empty": -0.068}, "ωB97M-V_dipole_D": 5.47, "ωB97M-V_SMD_solvation_energy_kJ_per_mol": -1839.3, "CCSD_T1_diagnostic": 0.0107, "B3LYP-D4_zero_point_energy_kJ_per_mol": 563.2, "symmetry_number": 2, "searched": {"relaxations by the learned potential": 528, "constitutions ranked by DFT": 37, "forms that DFT began to relax": 14}, "other_forms": [{"form": "[In(C₂H₉N₂)(OH)(H₂O)₄]³⁺", "spin": "singlet", "shape": "octahedral", "donors": {"amine N of C₂H₉N₂": 1, "H₂O": 4, "OH": 1}, "the_ligands'_movable_protons_are_on": {"amine N": 1}, "free_energy_above_it_with_no_outer_waters_kJ_per_mol": {"ωB97M-V": 15.2, "PBE0-D3(BJ)": 12.2, "r²SCAN-D4": 7.3, "LC-ωPBE-D3(BJ)": 17.3}}], "B3LYP-D4_harmonic_wavenumbers_cm⁻¹": "38 46 59 71 81 95 111 115 122 124 134 152 156 240 283 306 306 346 369 376 465 476 483 492 495 507 618 650 662 670 676 684 873 879 976 1014 1051 1086 1092 1150 1267 1307 1335 1384 1416 1452 1460 1572 1574 1581 1581 1581 1585 3079 3080 3138 3146 3468 3471 3539 3540 3719 3720 3724 3726 3793 3793 3798 3799", "B3LYP-D4_atoms_Å": "In 0.000 0.000 0.000; N -1.187 -0.389 -1.859; C -1.097 0.818 -2.720; C 0.322 1.380 -2.694; N 0.733 1.669 -1.297; H -2.163 -0.608 -1.638; H -0.807 -1.209 -2.343; H -1.808 1.561 -2.330; H -1.380 0.576 -3.754; H 1.029 0.645 -3.105; H 0.371 2.291 -3.307; H 0.331 2.557 -0.977; H 1.750 1.769 -1.230; O -1.623 1.225 0.945; O -0.727 -1.694 1.242; O 1.274 0.550 1.730; O 1.699 -1.331 -0.592; H 0.974 0.197 2.586; H 1.454 -2.123 -1.101; H -2.525 1.044 0.625; H -0.458 -2.575 0.928; H -1.668 1.175 1.916; H 2.251 -1.646 0.146; H 1.406 1.505 1.863; H -1.694 -1.731 1.356", "forms_compared_with_outer_waters": {"about": "Each is from its own search, and as DFT left it. Their free energies are by ωB97M-V and the learned potential's vibrations, and are unsure by about 10 kJ/mol. ", "forms": [{"form": "[In(C₂H₈N₂)(H₂O)₄]³⁺", "spin": "singlet", "shape": "octahedral", "donors": {"amine N of C₂H₈N₂": 2, "H₂O": 4}, "free_energy_kJ_per_mol": 0}, {"form": "[In(C₂H₉N₂)(OH)(H₂O)₄]³⁺", "spin": "singlet", "shape": "octahedral", "donors": {"amine N of C₂H₉N₂": 1, "H₂O": 4, "OH": 1}, "the_ligands'_movable_protons_are_on": {"amine N": 1}, "free_energy_kJ_per_mol": 4}]}, "its_clusters_with_outer_waters": [{"hydrogen_bonds_given_to_the_outer_waters": 11, "hydrogen_bonds_taken_from_them": 3, "ωB97M-V_charge_on_them_e": 0.71, "B3LYP-D4_bonds_to_the_centre_Å": {"amine N of C₂H₈N₂": [2.245, 2.268], "H₂O": [2.192, 2.211, 2.244, 2.246]}, "ωB97M-V_chemical_potential_less_that_with_no_outer_waters_kJ_per_mol": -53.2}], "the_first_cluster's_B3LYP-D4_atoms_Å": "In 0.000 0.000 0.000; N -1.196 0.162 -1.920; C -0.886 1.463 -2.556; C 0.595 1.799 -2.392; N 0.966 1.785 -0.961; H -2.196 0.094 -1.703; H -0.961 -0.619 -2.539; H -1.500 2.230 -2.062; H -1.148 1.449 -3.624; H 1.213 1.051 -2.911; H 0.800 2.783 -2.839; H 0.647 2.640 -0.493; H 1.985 1.738 -0.827; O -1.545 1.212 1.089; O -1.019 -1.897 0.503; O 1.216 0.030 1.824; O 1.533 -1.309 -0.988; H 0.792 -0.380 2.635; H 1.045 -2.047 -1.438; H -2.408 1.161 0.589; H -0.495 -2.486 1.117; H -1.754 0.837 1.993; H 2.106 -1.731 -0.291; H 1.541 0.946 2.065; H -1.941 -1.807 0.874; O -3.753 0.602 -0.286; H -4.576 1.110 -0.236; H -3.887 -0.188 0.287; O 0.535 -3.361 2.100; H 1.445 -3.135 1.785; H 0.477 -4.328 2.124; O 2.084 2.499 2.203; H 1.289 3.031 1.936; H 2.340 2.806 3.086; O 2.818 -2.193 1.177; H 2.612 -1.339 1.604; H 3.786 -2.359 1.289; O 0.099 -1.274 3.834; H 0.586 -1.302 4.695; H 0.199 -2.158 3.414; O -0.256 -3.082 -1.979; H -0.760 -2.891 -1.162; H -0.088 -4.036 -1.960; O 1.430 -1.241 6.218; H 1.011 -1.782 6.907; H 2.338 -1.580 6.162; O -3.463 -1.481 1.493; H -3.185 -1.004 2.312; H -4.021 -2.221 1.777; O 5.480 -2.763 1.405; H 5.819 -2.763 2.315; H 6.053 -2.137 0.933; O -0.185 3.640 1.263; H -0.806 2.878 1.278; H -0.635 4.363 1.726; O -2.206 0.014 3.381; H -1.396 -0.477 3.678; H -2.542 0.498 4.150; O 3.774 1.612 0.132; H 3.864 0.661 0.300; H 3.289 1.954 0.913"}], "notes_on_the_results": {"doubts": ["C₂H₈N₂: In a cluster with outer waters: It has an imaginary wavenumber of 102i cm⁻¹, which was counted as real, so it may not be a minimum."]}, "run_times": ["a search by a learned potential (OrbMol-v2, with a cheap continuum), with single points by B3LYP-D4 in C-PCM water in PySCF, 4 runs (3 to 31 atoms): 18 to 584 s each on 8 vCPUs (AMD EPYC).", "relaxation of the likeliest forms by B3LYP-D4 in C-PCM water, in PySCF, 6 runs (19 to 31 atoms): 99 to 1,033 s each on 8 vCPUs (AMD EPYC, Intel Xeon).", "a search by a learned potential (OrbMol-v2, with a cheap continuum), with single points and forces by B3LYP-D4 in C-PCM water in PySCF, 3 runs (25 to 31 atoms): 411 to 1,006 s each on 8 vCPUs (AMD EPYC).", "relaxation of the likeliest forms by B3LYP-D4 in C-PCM water, in PySCF, 2 runs (3 to 12 atoms): 17 to 76 s each on 4 vCPUs (AMD EPYC).", "vibrations by B3LYP-D4 in C-PCM water, in PySCF, 2 runs (3 to 12 atoms): 5 to 132 s each on 4 vCPUs (AMD EPYC).", "def2-TZVPD single points in PySCF, in four functionals in SMD water, and in ωB97M-V also in C-PCM and a vacuum, 14 runs (3 to 31 atoms): 11 to 1,304 s each on 4 vCPUs (AMD EPYC, Intel Xeon).", "vibrations by B3LYP-D4 in C-PCM water, in PySCF, 5 runs (19 to 28 atoms): 238 to 733 s each on 16 vCPUs (AMD EPYC, Intel Xeon).", "a search of outer waters by a learned potential (OrbMol-v2, with a cheap continuum), 9 runs (48 to 64 atoms): 456 to 1,510 s each on 32 vCPUs (AMD EPYC, Intel Xeon).", "relaxation with outer waters by B3LYP-D4 in C-PCM water, in PySCF, 9 runs (48 to 64 atoms): 725 to 1,228 s each on 16 vCPUs (AMD EPYC, Intel Xeon).", "def2-TZVPD single points in PySCF, in three functionals in SMD water, 5 runs (48 to 55 atoms): 549 to 1,727 s each on 16 vCPUs (AMD EPYC).", "def2-TZVPD single points in PySCF, in three functionals in SMD water, 4 runs (61 to 64 atoms): 813 to 1,000 s each on 32 vCPUs (AMD EPYC, Intel Xeon).", "vibrations with outer waters by B3LYP-D4 in C-PCM water, in PySCF, 10 runs (48 to 61 atoms): 1,394 to 2,172 s each on 32 vCPUs (AMD EPYC, Intel Xeon).", "a search for forms with more bound waters by a learned potential (OrbMol-v2, with a cheap continuum), with single points by B3LYP-D4 in C-PCM water in PySCF (31 atoms): 97 s on 8 vCPUs (AMD EPYC)."]}